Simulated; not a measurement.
{"formula": "Sc4SeS5", "space_group": "C2/m", "property": "point defect", "of": {"defect": "interstitial Sc"}, "method": {"name": "r²SCAN supercell at one k-point, searched from several starting structures in PBEsol, corrected for its size, and set against HSE06's band edges", "program": "VASP 6.6.1, with our DFT code for the band edges and the permittivity, and pydefect 0.10.1 for the correction"}, "notes": ["Only its likeliest places were calculated, so a lower one may have been missed. Only the nearest neighbours are listed, so longer bonds may be left out."], "caution": "Some of these results are doubtful; see the notes after them.", "structure": {"cell": {"a": 16.132, "b": 3.732, "c": 7.65, "beta": 105.49}, "sites": [["Sc", "4i", 0.1809, 0, 0.1175], ["Sc", "4i", 0.495, 0, 0.7297], ["Se", "2a", 0, 0, 0], ["S", "2c", 0, 0, 0.5], ["S", "4i", 0.3386, 0, 0.1343], ["S", "4i", 0.3379, 0, 0.674]], "relaxed_in": "r²SCAN", "starting_structure": "a calculated one from the Alexandria database"}, "values": {"host_band_gap_eV": 0.99, "stable_charges": [3, 2, 1, 0], "further_charges_may_be_stable": true, "transition_levels": [{"charges": "+3/+2", "above_valence_band_eV": 0.83, "below_conduction_band_eV": 0.16, "kind": "shallow donor"}, {"charges": "+2/+1", "above_valence_band_eV": 0.92, "below_conduction_band_eV": 0.07, "kind": "shallow donor"}, {"charges": "+1/0", "above_valence_band_eV": 0.97, "below_conduction_band_eV": 0.02, "kind": "shallow donor"}], "formation_energy_with_fermi_level_at_valence_band_top_eV": {"+3": -5.26, "+2": -4.43, "+1": -3.51, "0": -2.54}, "formation_energy_with_fermi_level_in_mid_gap_eV": -3.78, "growth_for_these_energies": {"favours_the_defect": "most", "chemical_potentials_from_elements_at_0_K_eV": {"Sc": -2.62}, "in_equilibrium_with": ["the phases into which the crystal would decompose, in its place", "solid Sc₂S₃ from the Materials Project", "solid Sc₃S₄ (structure by analogy)"]}, "opposite_growth": {"chemical_potentials_from_elements_at_0_K_eV": {"Sc": -4.92}, "in_equilibrium_with": ["the phases into which the crystal would decompose, in its place", "elemental Se", "solid Sc₂Se₃ from the Materials Project"], "adds_to_formation_energy_eV": 2.31}}, "ground_state": {"method": "r²SCAN", "program": "our DFT code", "energy_above_hull_meV_per_atom": 95, "magnetic_order": "none"}, "notes_on_the_results": {"notes": ["Its formation energy is below zero at every Fermi level, so either the crystal takes up this defect in bulk, or a competing phase that would limit it isn't listed.", "Charges from +3 to +1 were calculated, in a supercell of 50 atoms whose images lie 9.8 Å apart. There, at one mean-value k-point, away from Γ, VASP relaxed six defect structures with PBEsol, and then, with r²SCAN, the best at each charge that the defect held. A relaxation stops, often at its first step in the second functional, once it is predicted to gain under 4 meV more in the first or 8 meV in the second, and that gain is counted. One that runs out of steps may have up to 50 meV left. The size correction (after Kumagai and Oba) uses a static permittivity of 14 to 21 by axis, from our DFT code's perturbation theory with r²SCAN. That functional gives this crystal a direct gap of only 0.44 eV, so the permittivity is a rough one, from a coarse k-mesh that avoids the points of high symmetry.", "Aligned by the mean electrostatic potential, HSE06's valence-band top lies 0.28 eV below r²SCAN's, and its conduction-band bottom 0.27 eV above r²SCAN's, whose gap is 0.45 eV with the supercell's settings. Unless it is said below, a deep level stays put while those edges move, so its depth changes by that edge's shift.", "The level (+3/+2) is shallow: no deeper state of its electron was found by a search that began in PBEsol, and a hydrogen-like model with a calculated band mass of 0.44 free-electron masses binds it by roughly 0.16 eV. The level (+2/+1) is shallow: no deeper state of its electron was found by a search that began in PBEsol, and a hydrogen-like model with a calculated band mass of 0.44 free-electron masses binds it by roughly 0.071 eV. The level (+1/0) is shallow: no supercell had that charge, and a hydrogen-like model with a calculated band mass of 0.44 free-electron masses binds it by roughly 0.018 eV.", "At a charge of +3, it has 6 S at 2.51 to 2.75 Å.", "These energies put the crystal 95 meV per atom above its competing phases of other formulas, so it is taken as level with them, which narrows the chemical potentials' range or fixes them. From its element at 0 K, whatever else that would form, it costs 2.62 eV less.", "Where Sc has a partly filled d or f shell, its levels are less sure, since r²SCAN misplaces such a shell. No run was made at a charge of 0, so a deeper state there isn't ruled out. No run was made at a negative charge, since the search stops where PBEsol shows no level of the defect's own for more electrons, so such a state isn't ruled out.", "No growth is in equilibrium with so unstable a crystal. Its own atoms' chemical potentials are on average 0.10 eV higher than those that are used, and one element's may be many times that, which would shift the formation energies, but not the levels.", "The remaining notes are on the crystal's structure and ground state.", "In r²SCAN, a gap as narrow as this crystal's is often half the real one, or less."], "on_the_method": {"known_error": "This sort of defect wasn't checked systematically, but donors' levels deeper than 0.1 eV were 0.4 eV from measured ones on average, and anion vacancies' 0.6 eV; formation energies were 0.5 eV off for Schottky and Frenkel pairs, nearly all in halides, and a like calculation of neutral oxygen vacancies was 0.8 eV off."}}, "run_times": {"this_property": ["Our DFT code, r²SCAN single point (10 atoms, 36 k-points): 7 s on 4 vCPUs (AMD EPYC).", "Our DFT code, HSE06 single point with band energies (10 atoms, 80 k-points, bands at 2 k-points): 2.3 min on 16 vCPUs (AMD EPYC).", "Our DFT code, r²SCAN single point with band energies (10 atoms, 96 k-points, bands at 4 k-points): 12 s on 4 vCPUs (AMD EPYC).", "Our DFT code, r²SCAN DFPT permittivity and Born charges with their ground state (10 atoms, 36 k-points): 82 s on 16 vCPUs (AMD EPYC).", "Our DFT code, r²SCAN DFPT Γ-point phonons with their ground state (10 atoms, 36 k-points): 5.0 min on 16 vCPUs (AMD EPYC).", "pydefect, finite-size charge corrections, 7 runs: 2 to 3 s each on 4 vCPUs (AMD EPYC), summing to 15 s.", "Its runs, timed or not, include those on the perfect crystal, and any on an element, but not those behind its hull of competing phases."]}}